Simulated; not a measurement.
{"formula": "SrAgBiCl6", "space_group": "P-31c", "property": "orbital make-up of the electronic states", "method": {"name": "r²SCAN+rVV10, with Löwdin's projections of the states", "program": "our DFT code", "known_error": "In our tests on 61 crystals, our DFT code and VASP agreed within 0.05 eV on a centre and 1 point on a share nine times in ten, but another choice of orbitals often changes a share by 10 to 60% of itself, and typically moves a centre by 0.1 eV, or by 0.3 for an early metal's d and 0.7 for a metal's p."}, "notes": ["Our DFT code projects the states on free atoms' orbitals, made orthogonal by Löwdin's method, and our own script averages over energy, so counts and shares are approximate.", "A shell's centre is the mean energy of the middle 80% of its filled states, over all its element's atoms, and its marks are the means around their 10% and 90% points. Its count includes its share of the bonds, so a formally empty shell has one too.", "Energies are from the valence-band top, and states are counted down to −12 eV, or −17 for Bi 6s, Bi 6p and Cl 3p. A shell may have gaps between its marks, so its centre is a mean and needn't be a level. Weight in a distant band can pull a mark far out, and the centre too.", "The shares of the highest filled and the lowest empty state are means over any states that are degenerate with them. Those within 0.3 eV can differ, since a flatter band nearby can outweigh that state.", "The rest of the states lies in shells that aren't named, such as most elements' outer s, or in no orbital, as between the atoms. At the lowest empty state it is so large that the named shells are a poor description. Most metals' empty p shells aren't projected on, so their neighbours' counts and shares take in part of that weight.", "The empty d shell of Sr is projected on for the shares, and not for the counts.", "The d shell of Sr is wide enough to take in part of the neighbours' states, so its weight in the filled states can be too high.", "These states are calculated without spin–orbit coupling, which would split Bi 6p.", "The remaining notes are on the crystal's structure and ground state.", "r²SCAN+rVV10 puts Cu's and Ag's filled d levels too high, so such a compound's gap is typically 1 to 2 eV too narrow, and can close.", "With spin–orbit coupling a gap in r²SCAN+rVV10 is usually too narrow, so it needn't be nearer the real one than the gap without."], "structure": {"cell": {"a": 7.089, "c": 11.678}, "sites": [["Ag", "2b", 0, 0, 0], ["Sr", "2c", "1/3", "2/3", 0.25], ["Bi", "2d", "2/3", "1/3", 0.25], ["Cl", "12i", 0.0179, 0.3428, 0.6208]], "relaxed_in": "r²SCAN+rVV10", "starting_structure": "a calculated one from the Alexandria database"}, "values": {"filled_shells": {"Ag 4d": {"electrons_per_atom": 9.9, "centre_eV": -1.52, "lower_mark_eV": -3.1, "upper_mark_eV": -0.3}, "Bi 6s": {"electrons_per_atom": 2.0, "centre_eV": -9.45, "lower_mark_eV": -13.3, "upper_mark_eV": -2.1}, "Bi 6p": {"electrons_per_atom": 1.8, "centre_eV": null, "lower_mark_eV": null, "upper_mark_eV": -2.6}, "Cl 3p": {"electrons_per_atom": 5.6, "centre_eV": -2.36, "lower_mark_eV": -3.9, "upper_mark_eV": -1.0}}, "shares_within_0.3_eV_of_the_valence_band_top_percent": {"Ag 4d": 47, "Cl 3p": 45, "Bi 6s": 4, "Sr 4d": 1, "Bi 6p": 1, "the rest": 2}, "shares_within_0.3_eV_of_the_conduction_band_bottom_percent": {"Bi 6p": 49, "Cl 3p": 16, "Sr 4d": 2, "the rest": 33}, "shares_of_the_highest_filled_state_percent": {"Cl 3p": 49, "Ag 4d": 41, "Bi 6s": 7, "Sr 4d": 2, "the rest": 1}, "shares_of_the_lowest_empty_state_percent": {"Bi 6p": 45, "Cl 3p": 13, "Sr 4d": 2, "the rest": 40}}, "ground_state": {"method": "r²SCAN+rVV10", "program": "our DFT code", "energy_above_hull_meV_per_atom": 52, "magnetic_order": "none"}, "notes_on_the_results": {"notes": ["Part of Bi 6p lies far down, among the s bands, which pull its lower mark down to −14.6 eV, and can pull its centre too, which comes out at −5.22 eV, so neither is given as a value."]}, "run_times": {"this_property": ["Our DFT code, r²SCAN+rVV10 single point with density of states, 2 runs (18 atoms, 48 k-points, 405-point k-mesh for the density of states): 13 to 38 s each on 16 vCPUs.", "Of these, the runs added for the analysis of the shells (methods run: r²SCAN+rVV10) used 3.5 vCPU-minutes.", "Of these, the runs added for the analysis of the band edges (methods run: r²SCAN+rVV10) used 10 vCPU-minutes.", "A calculation may also rest on runs that weren't added for it."]}}